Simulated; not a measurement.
{"formula": "CrP3O9", "space_group": "P2_1/c", "property": "relaxed structure and formation energy", "method": {"name": "r²SCAN+U (U = 1 eV on Cr)", "program": "dft", "known_error": "On oxides and halides with a U in our tests, it missed measured formation enthalpies by 0.03 eV per atom and volumes by 1% on average. Its competing phases and elements may have used any of our builds. Put on one zero, their energies agreed within 0.13 meV per atom in nine of ten, but about one magnetic run in fifty ended in another state."}, "notes": ["A learned potential took the relaxation's first steps, and DFT finished it. No distortion of lower symmetry was looked for, except any that an order of spins or orbitals brings, so the crystal may be unstable against one.", "The hull is built from a list of measured and predicted phases of these elements, in the same method. Most of those were relaxed by a learned potential and then loosely by DFT, which in a few left the potential's cell as it was.", "The energies of the metals with a U, and of O₂, F₂ and Cl₂, each have a shift that is fitted to measured formation enthalpies.", "A label such as P1 counts that element's sites, in the structure's order.", "The formation energy is relative to Cr's fitted energy, black P (measured enthalpies usually start from red P or else from white P, which lies higher) and O₂'s fitted energy.", "Our list of phases has no other structure of this formula, so none was compared.", "In our tests on oxides, the gap in r²SCAN with a U missed measured ones by 0.5 eV on average, and was about as often too wide as too narrow.", "r²SCAN+U can choose the wrong magnetic order, or give one to a crystal that really has none."], "caution": "Some of these results are doubtful; see the notes after them.", "structure": {"cell": {"a": 6.249, "b": 15.288, "c": 8.342, "beta": 105.94}, "sites": [["Cr", "4e", 0.1181, 0.1371, 0.376], ["P", "4e", 0.1498, 0.0444, 0.7208], ["P", "4e", 0.2067, 0.1609, 0.0161], ["P", "4e", 0.4126, 0.6127, 0.208], ["O", "4e", 0.0531, 0.0111, 0.3397], ["O", "4e", 0.0666, 0.1533, 0.1339], ["O", "4e", 0.1621, 0.0744, 0.9051], ["O", "4e", 0.1729, 0.1221, 0.6193], ["O", "4e", 0.183, 0.2377, 0.9047], ["O", "4e", 0.1976, 0.6595, 0.1442], ["O", "4e", 0.3698, 0.5138, 0.2536], ["O", "4e", 0.4339, 0.1124, 0.4002], ["O", "4e", 0.4648, 0.1518, 0.113]], "relaxed_in": "r²SCAN+U (U = 1 eV on Cr)", "before_relaxation": {"source": "a measured one from the Crystallography Open Database", "space_group": "P2_1/c", "cell": {"a": 6.22, "b": 15.221, "c": 8.311, "beta": 105.85}, "sites": [["Cr", "4e", 0.1189, 0.1371, 0.3764], ["P", "4e", 0.1501, 0.0443, 0.7213], ["P", "4e", 0.2065, 0.1611, 0.0162], ["P", "4e", 0.4115, 0.6128, 0.2082], ["O", "4e", 0.0519, 0.0104, 0.338], ["O", "4e", 0.0665, 0.1533, 0.1332], ["O", "4e", 0.1623, 0.0745, 0.9055], ["O", "4e", 0.1739, 0.1213, 0.6204], ["O", "4e", 0.183, 0.2377, 0.9069], ["O", "4e", 0.197, 0.6599, 0.1453], ["O", "4e", 0.3691, 0.5143, 0.2535], ["O", "4e", 0.434, 0.1125, 0.3994], ["O", "4e", 0.4648, 0.1519, 0.1129]]}}, "values": {"formation_energy_eV_per_atom": -2.431, "energy_above_hull_meV_per_atom": 0, "band_gap_eV": 3.73, "gap_is_direct": true, "least_direct_gap_eV": 3.73, "density_g_per_cm3": 2.5, "volume_Å3_per_atom": 14.74, "magnetic_order": "antiferromagnetic", "kind_of_order_is_decided_in_this_method": false, "net_moment_μB_per_formula_unit": 0.0, "dimensions_of_bonding": 3, "is_polar": false, "nearest_neighbours_Å": {"P–O": 1.48, "Cr–O": 1.96}, "neighbours": {"Cr": "6 O (3 at 1.96, 2 at 1.97 and 1 at 1.98 Å) [CrO₆ octahedron]", "P1, P2 and P3": "4 O at 1.48 to 1.60 Å", "O1, O2, O4, O5, O6 and O8": "1 P at 1.48 to 1.49 Å and 1 Cr at 1.96 to 1.98 Å (P–O–Cr 131 to 147°)", "O3, O7 and O9": "2 P at 1.59 to 1.60 Å (132 to 139° apart)"}, "lowest_mixture_of_other_formulas": [{"formula": "Cr2P4O13", "space_group": "P2_1/c", "share_of_atoms": 0.731, "formation_energy_eV_per_atom": -2.445, "structure_is_from": "the Materials Project"}, {"formula": "P2O5", "space_group": "Pnma", "share_of_atoms": 0.269, "formation_energy_eV_per_atom": -2.224, "structure_is_from": "the Materials Project"}], "energy_above_that_mixture_meV_per_atom": -46}, "measured": ["Measured at an unlisted temperature: a = 6.220 Å, b = 15.221 Å, c = 8.311 Å and β = 105.85° (Bagieu-Beucher and Guitel, Acta Crystallographica B 33, 2529, 1977; COD 2106239). The relaxed volume is 1.2% larger. In the measured cell, the relaxed fractional coordinates put every atom within 0.02 Å of its measured place.", "Measured: volume 14.56 Å³/atom (diffraction)."], "notes_on_the_results": {"notes": ["Its formula gives only the ratio of its atoms. Judged by their distances, some form P6O18 groups.", "The lowest orders that were compared lie within 1 meV per magnetic atom of each other, so in this method the crystal would order only below about 10 K, if at all, unless other pairs of spins couple more strongly.", "Through its 6 O, Cr shares corners with 6 P. Through its 4 O, each P shares corners with 2 Cr and 2 P (P–O–P 132 to 139°).", "The relaxed crystal is itself among the listed phases, one from the Materials Project, and the Materials Project or the COD lists a sample in its space group.", "The magnetic order is undecided, since the lowest states are too close to rank with confidence.", "The gap depends on the order: in r²SCAN+U and on the same k-points, another state, with a net moment of 3.0 μB per formula unit, has a gap that is 0.07 eV narrower.", "Occupations of the d shells' natural orbitals, out of 1 for each spin, with U = 1 eV on Cr: Cr, majority 0.98, 0.97 × 2, 0.27, 0.26 and minority 0.22, 0.21, 0.08 × 3.", "The band gap is direct, at the zone-boundary point k = (0, 0.5, 0). The valence bands are as high at the zone-boundary point k = (0, 0, 0.5), to within 0.01 eV. Here k is in the reciprocal axes of the conventional cell."]}, "run_times": {"relaxation_and_ground_state": ["The learned potential PET-OMat, first guess at the structure, which DFT may not use (52 atoms): 18 s on 4 vCPUs (Intel Xeon).", "r²SCAN+U single point, 20 runs: from 11 s (52 atoms, 12 k-points, light settings) to 1.7 min (52 atoms, 60 k-points, spin-polarised) on 16 vCPUs (AMD EPYC), summing to 8.8 min.", "r²SCAN+U relaxation (52 atoms, 12 k-points, spin-polarised, 8 steps): 42 s on 16 vCPUs (AMD EPYC).", "r²SCAN+U single point with band energies, 2 runs (52 atoms, 60 k-points, spin-polarised): 2.0 min (bands at 56 k-points) and 2.6 min (bands at 112 k-points) on 16 vCPUs (AMD EPYC).", "Together these used 3.8 vCPU-hours."]}}